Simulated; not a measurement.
{"series": "Core levels after a step on bare InP(110): M(NMe₂)₄ dissociates at its bond to NMe₂", "what_changes": "the central atom M", "about": "These values are gathered from the members' own records, and the series may have further members that aren't given here. A pair of members is compared in the methods that have both. The methods disagree on it if two put it in opposite orders, each by more than any stated margin, and it's otherwise too close to tell if one is within that margin. Signs are counted likewise. A percentage is null where the mean size is within the margin. Agreement between methods doesn't show that they're right.", "quantities": [{"quantity": "N 1s binding energy from the clean face's vacuum level, in eV", "methods_and_checks": ["Plane-wave PAW DFT in VASP 6.6.1, as the difference of total energies with and without a core hole, corrected on a surface for the hole's periodic images. Each functional takes the same structure, which r²SCAN+rVV10 in our DFT code relaxed, mostly from a learned potential's proposal. Each element's binding energies are tied to one measured line, so the functionals' agreement on their size shows little, and it's their changes between members that test them. The runs have a frozen core, and on our test molecules r²SCAN's 2p shifts of Al, Si, P and S were on average 6 to 7% larger than all-electron PySCF's, by up to 0.6 eV, and some metals' were off by as large a share or more. A small shift whose initial- and final-state parts nearly cancel can be off by a larger one. A member with unlike atoms of an element gives the sort that its note names. Unless the quantity names an element, that atom can be of another element from one member to the next, as the one that binds comes first. Outside metals each face has its own zero, its vacuum level, so a change of binding energy between faces includes that of their potentials, and spectra wouldn't show it as it stands. Members can differ in their site and coverage, and their own records have the known errors."], "members": [{"member": "Hf", "note": "1s of N in C6H18HfN3, bonded to 2 C and Hf, and to In of the surface; its sort is unchecked against measurements", "r²SCAN": 403.61, "HSE06": 403.64, "PBEsol": 403.72}, {"member": "Ti", "note": "1s of N in C6H18N3Ti, bonded to 2 C and Ti, and to In of the surface; its sort is unchecked against measurements", "r²SCAN": 403.46, "HSE06": 403.51, "PBEsol": 403.56}], "agreement": {"margin": 0.1, "all methods": {"on_each_member's_sign": {"agree": 2, "disagree": 0}, "on_each_pair's_order": {"agree": 1, "disagree": 0}}, "HSE06 against r²SCAN": {"on_each_member's_sign": {"agree": 2, "disagree": 0}, "on_each_pair's_order": {"agree": 1, "disagree": 0}, "mean_difference": 0.04, "mean_absolute_difference_as_percent_of_the_mean_size": 0.0, "mean_absolute_difference_in_changes_between_members_as_percent_of_their_mean_size": 13.3}, "PBEsol against r²SCAN": {"on_each_member's_sign": {"agree": 2, "disagree": 0}, "on_each_pair's_order": {"agree": 1, "disagree": 0}, "mean_difference": 0.105, "mean_absolute_difference_as_percent_of_the_mean_size": 0.0, "mean_absolute_difference_in_changes_between_members_as_percent_of_their_mean_size": 6.7}}}, {"quantity": "C 1s binding energy from the clean face's vacuum level, in eV", "methods_and_checks": ["Plane-wave PAW DFT in VASP 6.6.1, as the difference of total energies with and without a core hole, corrected on a surface for the hole's periodic images. Each functional takes the same structure, which r²SCAN+rVV10 in our DFT code relaxed, mostly from a learned potential's proposal. Each element's binding energies are tied to one measured line, so the functionals' agreement on their size shows little, and it's their changes between members that test them. The runs have a frozen core, and on our test molecules r²SCAN's 2p shifts of Al, Si, P and S were on average 6 to 7% larger than all-electron PySCF's, by up to 0.6 eV, and some metals' were off by as large a share or more. A small shift whose initial- and final-state parts nearly cancel can be off by a larger one. A member with unlike atoms of an element gives the sort that its note names. Unless the quantity names an element, that atom can be of another element from one member to the next, as the one that binds comes first. Outside metals each face has its own zero, its vacuum level, so a change of binding energy between faces includes that of their potentials, and spectra wouldn't show it as it stands. Members can differ in their site and coverage, and their own records have the known errors."], "members": [{"member": "Hf", "note": "1s of C in C6H18HfN3, bonded to 3 H and N; its sort is unchecked against measurements", "r²SCAN": 290.94, "HSE06": 290.91, "PBEsol": 290.88}, {"member": "Ti", "note": "1s of C in C6H18N3Ti, bonded to 3 H and N; its sort is unchecked against measurements", "r²SCAN": 290.72, "HSE06": 290.71, "PBEsol": 290.64}], "agreement": {"margin": 0.1, "all methods": {"on_each_member's_sign": {"agree": 2, "disagree": 0}, "on_each_pair's_order": {"agree": 1, "disagree": 0}}, "HSE06 against r²SCAN": {"on_each_member's_sign": {"agree": 2, "disagree": 0}, "on_each_pair's_order": {"agree": 1, "disagree": 0}, "mean_difference": -0.02, "mean_absolute_difference_as_percent_of_the_mean_size": 0.0, "mean_absolute_difference_in_changes_between_members_as_percent_of_their_mean_size": 9.1}, "PBEsol against r²SCAN": {"on_each_member's_sign": {"agree": 2, "disagree": 0}, "on_each_pair's_order": {"agree": 1, "disagree": 0}, "mean_difference": -0.07, "mean_absolute_difference_as_percent_of_the_mean_size": 0.0, "mean_absolute_difference_in_changes_between_members_as_percent_of_their_mean_size": 9.1}}}, {"quantity": "shift from the substrate's own line, of a surface atom that the species has changed, in eV", "methods_and_checks": ["Plane-wave PAW DFT in VASP 6.6.1, as the difference of total energies with and without a core hole, corrected on a surface for the hole's periodic images. Each functional takes the same structure, which r²SCAN+rVV10 in our DFT code relaxed, mostly from a learned potential's proposal. Each element's binding energies are tied to one measured line, so the functionals' agreement on their size shows little, and it's their changes between members that test them. The runs have a frozen core, and on our test molecules r²SCAN's 2p shifts of Al, Si, P and S were on average 6 to 7% larger than all-electron PySCF's, by up to 0.6 eV, and some metals' were off by as large a share or more. A small shift whose initial- and final-state parts nearly cancel can be off by a larger one. A member with unlike atoms of an element gives the sort that its note names. Unless the quantity names an element, that atom can be of another element from one member to the next, as the one that binds comes first. Outside metals each face has its own zero, its vacuum level, so a change of binding energy between faces includes that of their potentials, and spectra wouldn't show it as it stands. Members can differ in their site and coverage, and their own records have the known errors."], "members": [{"member": "Hf", "note": "3d5/2 of surface In bonded to 3 P, and to N of the species; its sort is unchecked against measurements", "r²SCAN": -0.28, "HSE06": -0.26, "PBEsol": -0.25}, {"member": "Ti", "note": "3d5/2 of surface In bonded to 3 P, and to N of the species; the mean of 1 at -0.29 and 1 at -0.03 in r²SCAN; its sort is unchecked against measurements", "r²SCAN": -0.16, "HSE06": -0.14, "PBEsol": -0.16}], "agreement": {"margin": 0.1, "all methods": {"on_each_member's_sign": {"agree": 2, "disagree": 0}, "on_each_pair's_order": {"agree": 0, "disagree": 0, "too_close_to_tell": 1}}, "HSE06 against r²SCAN": {"on_each_member's_sign": {"agree": 2, "disagree": 0}, "on_each_pair's_order": {"agree": 1, "disagree": 0}, "mean_difference": 0.02, "mean_absolute_difference_as_percent_of_the_mean_size": 9.1, "mean_absolute_difference_in_changes_between_members_as_percent_of_their_mean_size": 0.0}, "PBEsol against r²SCAN": {"on_each_member's_sign": {"agree": 2, "disagree": 0}, "on_each_pair's_order": {"agree": 0, "disagree": 0, "too_close_to_tell": 1}, "mean_difference": 0.015, "mean_absolute_difference_as_percent_of_the_mean_size": 6.8, "mean_absolute_difference_in_changes_between_members_as_percent_of_their_mean_size": 25.0}}}]}